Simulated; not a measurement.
{"material": "amorphous SiO₂/largely crystalline HfO₂ with an oxide layer of 75% Sc and 25% Sm", "family": "dipole layers between amorphous silica and largely crystalline hafnia", "design": {"dopant": "Sm", "codopant": "Sc", "share": 75}, "added_cations_1e14_per_cm2": {"Sc": 5.44, "Sm": 1.81}, "method": "Learned potentials made this structure. NEP89 quenched the two films, and PET-MAD relaxed them, and then, with every mass set to 25 u, melted the middle of the stack at 5000 K, held it at 3200 K for 4.5 ps, cooled it to 1400 K in 9 ps and then to 100 K, and relaxed it. r²SCAN in our DFT code at 500 eV (PAW, Γ point, dipole correction) then relaxed it for up to 12 steps, towards 0.12 eV/Å. Atoms tagged 0 stayed where the potentials put them, and those tagged 2 moved as one body. The undoped stacks' and crystalline oxides' values were calculated beforehand in our DFT code, with the same PAW files. A threshold shift is the vacuum step of a blank, which is the same stack with a layer of HfO₂, less this stack's. The learned potential is poor for open 4f shells, so it melted Y in place of Sm, and only the DFT relaxation tells the two apart. There Sm is trivalent, with its 4f electrons held in the core, so their levels are left out of the gap.", "check_against_measurements": "This method missed its check: for six elements, differences between mean shifts were 0.32 V off, where 0.25 was allowed and predicting no change gives 0.44. That supports a large change's direction, and not its size. The other quantities are unchecked. Measured with Sc alone, in other stacks: −0.05 V for a whole film of its oxide, with fixed charge taken out (Adachi et al., ECS Transactions 11(4), 157, 2007). No measured shift was compared for Sm.", "limits": "There is no silicon channel, gate metal or fixed charge, and the layer was put at the interface by hand. The potentials have no explicit long-range electrostatics. PET-MAD's energies favour large dipoles more than r²SCAN's do, so it probably exaggerates differences between layers. The slab's free faces can set its gap. The melt's height is fixed by an assumed volume for each oxide, which the added thickness mostly repeats.", "note": "This is one small glass. Its step scatters from glass to glass by 0.6 to 1.2 V, depending on the layer, so only the mean of many is a prediction. A state's shares are as our DFT code divides it among the atoms, and another division would give other shares.", "caution": "Some of these results are doubtful; see the notes after them.", "zero_of_the_shifts": "The blank only adds HfO₂ to HfO₂, which should shift nothing, yet its vacuum step lies 0.26 ± 0.05 V from that of the stack with no layer, for an unknown cause. So the zero of these shifts is unsure by about that much, and those from the blank were mostly more negative than the measured ones. This layer's mean shift is negative from the blank and positive from the stack with no layer, so the calculation doesn't show which way it moves a threshold.", "threshold_shift_of_all_cells_V": {"mean": -0.193, "standard_error": 0.064, "cells": 128, "mean_from_the_stack_with_no_layer": 0.072}, "r2SCAN": {"vacuum_step_hafnia_less_silica_eV": -1.312, "slab_gap_eV": 3.771, "highest_filled_state_shares": {"Si": 0.01, "O": 0.95, "Hf": 0.04, "Sc": 0.0, "Sm": 0.0}, "lowest_empty_state_shares": {"Si": 0.0, "O": 0.45, "Hf": 0.53, "Sc": 0.02, "Sm": 0.0}, "threshold_shift_V": -0.061, "largest_force_left_eV_per_angstrom": 0.062, "dopants": {"Sc": {"effective_coordination_number": 4.74, "oxygen_bond_angstrom": 2.074, "share_of_its_oxygens_on_Si": 0.29, "share_of_its_oxygens_on_Hf": 0.75}, "Sm": {"effective_coordination_number": 5.11, "oxygen_bond_angstrom": 2.298, "share_of_its_oxygens_on_Si": 0.5, "share_of_its_oxygens_on_Hf": 0.5}}, "Si_O_Si_bridges": 40, "oxygens_on_one_Si": 16, "O_O_bonds": 0}, "structure_from_the_learned_potentials": {"cell_angstrom": [10.5, 10.5, 29.0], "elements": "Si Si Si O Si O Si O O O O Si Si Si Si O O Si O Si Si O O Si O Si O O Si O O Si O Si O Si Si O Si Si Si O O O O O O O O Si O O O O Si O O O O O O O O O O O O O O O O O O Hf Hf O O O O O O O O O Hf O O O O O O O O Hf O O O Hf O Hf O O Hf O Hf Hf Hf O O O Hf O O Hf Hf O O Hf O O Hf Hf O O O Hf Hf O O Hf Hf O Hf O O O O Hf Hf O O Hf O O O O O Sc O O O Sc Sc O O Sc O O Sc Sm O Sc Sm O", "tags": "10111100011101110101110110100110100001000111000001010100100100000101011121111211211122212221211122121122112222222211222211212111121121211212122111111111111111111111", "positions_angstrom": [[5.08, 8.584, 12.585], [4.583, 10.281, 6.241], [4.48, 6.318, 10.653], [0.834, 2.726, 10.745], [10.31, 8.651, 12.194], [8.666, 3.748, 10.113], [7.96, 3.932, 8.627], [3.571, 0.845, 5.483], [2.392, 4.998, 7.745], [6.698, 2.834, 16.898], [5.742, 6.828, 9.773], [5.672, 8.217, 18.563], [2.43, 1.911, 6.0], [2.11, 1.779, 11.085], [4.82, 3.119, 10.586], [2.751, 0.885, 9.899], [4.439, 0.126, 7.844], [2.904, 6.698, 16.173], [9.932, 1.533, 7.499], [9.014, 5.974, 11.975], [9.864, 3.378, 11.166], [6.381, 9.12, 11.867], [4.771, 2.489, 9.022], [2.4, 9.91, 12.956], [3.521, 2.544, 11.602], [3.667, 1.329, 8.645], [3.098, 6.595, 9.865], [2.744, 3.464, 5.572], [8.448, 7.494, 6.798], [9.521, 9.989, 12.615], [1.651, 0.691, 12.21], [3.612, 7.319, 6.528], [5.215, 8.596, 14.267], [7.721, 10.218, 6.059], [0.664, 5.128, 5.879], [2.115, 6.365, 8.576], [6.062, 6.389, 8.266], [10.186, 4.813, 11.892], [2.249, 4.91, 6.12], [8.604, 1.15, 8.353], [9.87, 1.815, 5.895], [1.707, 6.038, 15.294], [10.395, 8.502, 10.566], [8.792, 6.528, 10.434], [9.361, 3.34, 5.558], [0.924, 1.578, 5.431], [7.606, 2.42, 8.168], [9.434, 7.773, 8.076], [8.337, 8.736, 5.757], [9.916, 7.311, 9.546], [4.711, 6.505, 7.406], [6.224, 2.736, 11.204], [7.852, 10.403, 7.672], [9.126, 2.413, 12.267], [9.651, 4.77, 6.302], [9.295, 4.494, 7.874], [0.656, 6.33, 9.233], [6.132, 10.405, 5.714], [3.072, 6.178, 5.472], [4.575, 4.703, 10.748], [4.128, 8.732, 5.942], [7.008, 7.414, 7.492], [8.808, 6.131, 5.967], [6.715, 4.896, 8.256], [2.352, 7.602, 7.538], [1.295, 8.731, 12.896], [8.712, 0.802, 5.316], [3.778, 9.53, 12.227], [2.51, 1.845, 7.627], [8.85, 0.811, 9.875], [6.926, 5.329, 16.207], [9.66, 7.258, 12.826], [8.635, 1.68, 23.611], [3.378, 6.779, 19.539], [2.899, 0.004, 19.452], [10.314, 6.896, 17.797], [4.681, 8.802, 19.79], [8.604, 3.431, 21.656], [1.463, 0.088, 17.978], [9.307, 0.406, 18.161], [0.95, 8.666, 23.684], [9.844, 8.961, 20.001], [4.446, 3.297, 17.932], [1.671, 3.568, 17.56], [4.759, 5.168, 22.14], [8.638, 8.672, 23.62], [8.602, 10.419, 21.664], [8.546, 0.399, 15.054], [5.879, 3.421, 21.844], [3.389, 1.672, 23.623], [8.607, 6.93, 21.655], [4.292, 1.649, 19.926], [0.634, 6.924, 21.855], [3.103, 3.44, 19.526], [1.669, 1.884, 19.65], [6.984, 1.232, 19.537], [3.39, 8.663, 23.611], [7.348, 6.921, 23.237], [4.1, 0.125, 17.802], [10.015, 5.176, 22.142], [4.399, 6.1, 15.799], [9.571, 3.654, 18.244], [7.343, 3.426, 23.237], [3.355, 6.902, 21.663], [8.412, 3.998, 16.485], [0.382, 1.782, 17.957], [10.015, 8.671, 22.153], [3.349, 10.425, 21.666], [3.35, 3.412, 21.657], [3.388, 5.159, 23.617], [10.015, 1.674, 22.149], [0.948, 1.674, 23.679], [0.945, 5.174, 23.675], [7.346, 10.423, 23.245], [4.206, 9.795, 15.883], [10.06, 5.005, 15.952], [0.627, 3.424, 21.858], [2.099, 10.419, 23.254], [6.199, 8.669, 23.668], [0.628, 10.421, 21.871], [5.62, 1.534, 18.201], [5.12, 4.192, 16.192], [6.194, 5.172, 23.666], [10.33, 8.998, 16.352], [8.635, 5.18, 23.607], [0.55, 5.133, 18.258], [6.828, 1.504, 15.17], [6.617, 0.254, 16.82], [4.611, 7.071, 12.087], [2.098, 6.916, 23.247], [8.198, 10.167, 19.656], [8.122, 7.79, 15.648], [4.758, 1.673, 22.146], [2.172, 8.54, 19.438], [6.196, 1.679, 23.67], [0.155, 2.215, 16.012], [5.196, 6.696, 18.616], [4.766, 8.667, 22.144], [1.33, 3.9, 15.428], [5.874, 10.422, 21.86], [1.523, 2.787, 13.822], [2.099, 3.42, 23.245], [5.88, 6.918, 21.846], [4.246, 5.021, 20.101], [2.86, 8.303, 16.116], [1.637, 5.106, 19.871], [3.309, 3.632, 15.423], [6.257, 7.197, 15.527], [5.603, 3.431, 14.345], [8.291, 3.025, 14.77], [6.733, 1.316, 13.235], [7.164, 3.41, 12.897], [3.639, 2.277, 14.011], [4.744, 1.198, 15.328], [7.197, 8.7, 18.806], [8.414, 9.648, 16.479], [2.545, 6.198, 17.716], [2.749, 0.029, 14.41], [0.451, 8.814, 18.342], [7.687, 0.324, 11.592], [7.721, 5.348, 12.676], [10.085, 7.176, 15.736], [10.184, 1.344, 13.938], [5.481, 8.473, 16.923]]}, "structure_after_r2SCAN": {"cell_angstrom": [10.5, 10.5, 29.0], "elements": "Si Si Si O Si O Si O O O O Si Si Si Si O O Si O Si Si O O Si O Si O O Si O O Si O Si O Si Si O Si Si Si O O O O O O O O Si O O O O Si O O O O O O O O O O O O O O O O O O Hf Hf O O O O O O O O O Hf O O O O O O O O Hf O O O Hf O Hf O O Hf O Hf Hf Hf O O O Hf O O Hf Hf O O Hf O O Hf Hf O O O Hf Hf O O Hf Hf O Hf O O O O Hf Hf O O Hf O O O O O Sc O O O Sc Sc O O Sc O O Sc Sm O Sc Sm O", "tags": "10111100011101110101110110100110100001000111000001010100100100000101011121111211211122212221211122121122112222222211222211212111121121211212122111111111111111111111", "positions_angstrom": [[4.994, 8.5, 12.557], [4.583, 10.281, 6.241], [4.459, 6.276, 10.646], [0.806, 2.675, 10.705], [10.275, 8.571, 12.177], [8.64, 3.744, 10.111], [7.96, 3.932, 8.627], [3.571, 0.845, 5.483], [2.392, 4.998, 7.745], [6.628, 2.769, 16.864], [5.721, 6.808, 9.778], [5.564, 8.104, 18.466], [2.43, 1.911, 6.0], [2.081, 1.74, 11.055], [4.8, 3.09, 10.586], [2.756, 0.85, 9.884], [4.439, 0.126, 7.844], [2.814, 6.612, 16.061], [9.932, 1.533, 7.499], [9.003, 5.91, 11.935], [9.844, 3.336, 11.138], [6.286, 8.982, 11.799], [4.771, 2.489, 9.022], [2.343, 9.858, 12.922], [3.488, 2.513, 11.577], [3.667, 1.329, 8.645], [3.082, 6.573, 9.868], [2.744, 3.464, 5.572], [8.448, 7.494, 6.798], [9.432, 9.874, 12.568], [1.608, 0.625, 12.146], [3.612, 7.319, 6.528], [5.133, 8.537, 14.222], [7.721, 10.218, 6.059], [0.664, 5.128, 5.879], [2.115, 6.365, 8.576], [6.062, 6.389, 8.266], [10.192, 4.775, 11.845], [2.249, 4.91, 6.12], [8.604, 1.15, 8.353], [9.87, 1.815, 5.895], [1.65, 5.937, 15.151], [10.415, 8.444, 10.556], [8.777, 6.502, 10.408], [9.361, 3.34, 5.558], [0.924, 1.578, 5.431], [7.606, 2.42, 8.168], [9.434, 7.773, 8.076], [8.337, 8.736, 5.757], [9.916, 7.274, 9.53], [4.711, 6.505, 7.406], [6.192, 2.666, 11.197], [7.852, 10.403, 7.672], [9.092, 2.399, 12.243], [9.651, 4.77, 6.302], [9.295, 4.494, 7.874], [0.648, 6.294, 9.208], [6.132, 10.405, 5.714], [3.072, 6.178, 5.472], [4.57, 4.668, 10.734], [4.128, 8.732, 5.942], [7.008, 7.414, 7.492], [8.808, 6.131, 5.967], [6.715, 4.896, 8.256], [2.352, 7.602, 7.538], [1.237, 8.682, 12.907], [8.712, 0.802, 5.316], [3.709, 9.461, 12.189], [2.51, 1.845, 7.627], [8.913, 0.831, 9.859], [6.85, 5.275, 16.158], [9.644, 7.176, 12.813], [8.47, 1.568, 23.506], [3.236, 6.664, 19.429], [2.795, -0.097, 19.349], [10.22, 6.807, 17.693], [4.573, 8.706, 19.678], [8.44, 3.319, 21.551], [1.385, -0.024, 17.857], [9.23, 0.302, 18.103], [0.786, 8.554, 23.579], [9.716, 8.844, 19.902], [4.371, 3.204, 17.877], [1.607, 3.466, 17.552], [4.595, 5.057, 22.036], [8.474, 8.561, 23.515], [8.437, 10.308, 21.559], [8.462, 0.296, 15.021], [5.714, 3.31, 21.739], [3.224, 1.561, 23.518], [8.443, 6.819, 21.55], [4.172, 1.545, 19.842], [0.47, 6.813, 21.75], [2.977, 3.338, 19.416], [1.554, 1.746, 19.582], [6.881, 1.119, 19.498], [3.226, 8.552, 23.506], [7.184, 6.81, 23.132], [4.017, 0.055, 17.711], [9.85, 5.065, 22.037], [4.317, 6.025, 15.707], [9.482, 3.561, 18.176], [7.179, 3.314, 23.132], [3.191, 6.79, 21.558], [8.325, 3.948, 16.452], [0.305, 1.665, 17.892], [9.85, 8.56, 22.048], [3.185, 10.314, 21.561], [3.186, 3.301, 21.552], [3.224, 5.048, 23.512], [9.851, 1.562, 22.044], [0.784, 1.563, 23.574], [0.781, 5.062, 23.57], [7.182, 10.312, 23.14], [4.103, 9.718, 15.816], [10.011, 4.907, 15.912], [0.462, 3.312, 21.753], [1.935, 10.308, 23.149], [6.035, 8.558, 23.563], [0.464, 10.31, 21.766], [5.542, 1.451, 18.156], [5.052, 4.14, 16.18], [6.029, 5.061, 23.561], [10.236, 8.896, 16.254], [8.471, 5.069, 23.502], [0.438, 5.042, 18.17], [6.792, 1.426, 15.154], [6.561, 0.183, 16.809], [4.534, 6.976, 12.106], [1.934, 6.804, 23.142], [8.079, 10.044, 19.557], [8.039, 7.687, 15.549], [4.594, 1.562, 22.041], [2.063, 8.438, 19.341], [6.032, 1.567, 23.565], [0.155, 2.122, 15.956], [5.05, 6.593, 18.487], [4.602, 8.556, 22.039], [1.298, 3.812, 15.372], [5.71, 10.311, 21.755], [1.538, 2.76, 13.747], [1.934, 3.308, 23.14], [5.716, 6.806, 21.741], [4.118, 4.912, 19.993], [2.77, 8.215, 16.021], [1.534, 5.047, 19.774], [3.263, 3.526, 15.438], [6.169, 7.114, 15.443], [5.537, 3.389, 14.318], [8.236, 2.953, 14.756], [6.706, 1.279, 13.215], [7.138, 3.352, 12.889], [3.654, 2.268, 13.966], [4.721, 1.082, 15.213], [7.098, 8.552, 18.722], [8.314, 9.523, 16.416], [2.426, 6.1, 17.591], [2.648, -0.019, 14.376], [0.353, 8.706, 18.252], [7.571, 0.243, 11.498], [7.714, 5.283, 12.638], [10.002, 7.083, 15.616], [10.178, 1.217, 13.882], [5.409, 8.401, 16.834]]}, "notes_on_the_results": {"known_limit": "Where our DFT code holds a lanthanide's 4f shell in the core, it uses pslibrary's PAW files with an added f projector. That projector was set by agreement with VASP, so a repeat in VASP isn't wholly independent. "}, "run_times": ["melt and quench of 2 cells with the learned potential PET-MAD, 64 runs (164 atoms): 2,531 to 5,647 s each on 4 vCPUs (AMD EPYC, Intel Xeon).", "r²SCAN relaxation in our DFT code, 128 runs (164 atoms): 131 to 772 s each on 16 vCPUs (AMD EPYC, Intel Xeon).", "HSE06 single point in our DFT code, 4 runs (164 atoms): 539 to 1,003 s each on 16 vCPUs (AMD EPYC, Intel Xeon)."]}